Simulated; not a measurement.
{"formula": "SrIrIn5", "space_group": "P4/mmm", "property": "plasma frequency and Fermi velocity", "method": {"name": "r²SCAN", "program": "The DFT code and BoltzTraP2 26.3.1", "known_error": "In our tests on 28 metals, its plasma frequencies missed the measured ones by 13% in the median and were mostly too high, most of all in the magnets Fe and FeSn, at 1.7 and 2.6 times the measured."}, "notes": ["BoltzTraP2 interpolated the bands from 780 irreducible k-points. The sums over the Fermi surface are at 300 K, without spin–orbit coupling. The plasma frequency is Drude's, unscreened. All electrons are taken to have one mean free path λ, which isn't calculated. Correlations that make electrons heavier are left out."], "values": {"plasma_frequency_eV": 4.65, "rms_fermi_velocity_1e5_m_per_s": 7.96, "resistivity_times_mean_free_path_1e-16_ohm_m2": 19.0, "lowest_plasma_frequency_eV": 4.06, "highest_plasma_frequency_eV": 4.92, "resistivity_times_mean_free_path_along_best_axis_1e-16_ohm_m2": 16.8, "resistivity_times_mean_free_path_along_worst_axis_1e-16_ohm_m2": 25.7}, "structure": {"cell": {"a": 4.728, "c": 7.658}, "sites": [["Sr", "1a", 0, 0, 0], ["Ir", "1b", 0, 0, 0.5], ["In", "1c", 0.5, 0.5, 0], ["In", "4i", 0, 0.5, 0.3078]], "relaxed_in": "r²SCAN", "starting_structure": "a calculated one from the Alexandria database"}, "ground_state": {"method": "r²SCAN", "program": "dft", "energy_above_hull_meV_per_atom": 28, "magnetic_order": "none"}, "notes_on_the_results": {"notes": ["The plasma frequency is 4.92 eV in the ab plane and 4.06 along c, with a root mean square of 4.65. On their own k-mesh, these sums have 0.32 states per eV and atom at the Fermi level.", "The resistivity times λ is 16.8 × 10⁻¹⁶ Ω m² in the ab plane and 25.7 along c, with a harmonic mean of 19.0."]}, "run_times": {"this_property": ["r²SCAN single point with band energies, 2 runs (7 atoms, 294 k-points): 13 s (bands at 50 k-points) and 14 s (bands at 126 k-points) on 4 vCPUs (AMD EPYC).", "r²SCAN single point with band energies, 5 runs (7 atoms, 294 k-points): from 10 s (bands at 292 k-points) to 14 s (bands at 780 k-points) on 16 vCPUs (AMD EPYC), summing to 55 s.", "BoltzTraP2, band interpolation and Boltzmann transport, 4 runs (7 atoms, 4 bands): from 6 s (50 irreducible k-points) to 11 s (780 irreducible k-points) on 4 vCPUs (AMD EPYC), summing to 32 s.", "Together these used 19 vCPU-minutes."]}}